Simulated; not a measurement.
{"material": "TiZn₃ on 4H-SiC(0001)", "family": "contacts to silicon carbide", "design": {"semiconductor": "4H-SiC", "face": "(0001)", "contact": "TiZn3"}, "name": "TiZn₃ on 4H-SiC(0001)", "semiconductor": "4H-SiC", "semiconductor_face": "(0001)", "contact": "TiZn3", "contact_structure": "relaxed from COD 1527931", "contact_space_group": "Pm-3m", "spin": "none, so any magnetic order is left out", "terminating_element": null, "segregated_element": null, "method": "Periodic cells of alternating semiconductor and contact, each with two interfaces and its own orientation of the contact, which takes the strain. The learned potential PET-MAD chose each cell's endings and arrangement. Our DFT code then relaxed all but the semiconductor's middle in r²SCAN (PAW, 480 eV). A barrier joins r²SCAN's Fermi level to the bulk's HSE06 band edges through the electrostatic potential in that middle, with spin–orbit coupling in the valence edge. It is the named face's, and the interface energy is the mean of that face's and the opposite one's. The interface energy is against the bulk semiconductor and the strained contact, whose strain energy is the learned potential's, at the chemical potentials given, which are in the middle of any range that is left free, and against the pure element for any added atoms. That with no reservoir has each cell at the potentials that favour it least, of those that the two crystals allow. A relaxation has settled once its forces are under 0.12 eV/Å and the next step promises under 0.03 eV, or once they are under 0.35 eV/Å and two steps have gained under 0.03 eV.", "check_against_measurements": {"summary": "This method failed its comparison with measurements on such contacts. Against 8 published barriers of cleanly laid or reacted contacts on bare 6H-SiC, it was 0.39 eV off (root mean square), and 0.18 eV too high on average. Seven more, on oxygen-covered 3C-SiC, were 0.71 eV too low. Over all 15, the difference between two contacts was 0.51 eV off, which is worse than the 0.41 eV of predicting none, and had the right sign in only 12 of 23 pairs that differ by 0.2 eV or more. Most compounds, and interface energies, are unchecked. The calculated gaps are 0.11 to 0.14 eV under the measured ones in Hara's thesis (Kyoto University). So these values are this method's, and aren't known to be a real contact's.", "properties": {}}, "notes": ["on this polar face the barrier is rough, as the potential's slope in the semiconductor's middle is followed in a straight line to the face", "every interface is clean and at 0 K; the search lets the outer 3 to 4 Å of each crystal mix, which for a reactive metal can take up most or all of the contact, as that may be only 11 Å thick", "the search is short and can miss the lowest arrangement, and the barriers have no image lowering or band bending", "the k-mesh is shifted to leave out the zone's centre, so states at a band's very edge aren't sampled; a negative barrier means that the Fermi level lies in the band, and its size is rough", "VASP supplied the band edges' small steps from the k-mesh to the true extrema, and the spin–orbit shift", "the search could add or remove outer atoms, so the element that meets the contact needn't be the one that usually ends this face"], "electron_barrier_eV": 1.17, "hole_barrier_eV": 1.96, "hse06_band_gap_eV": 3.14, "interface_energy_J_per_m2": 1.39, "interface_energy_with_no_reservoir_J_per_m2": 1.7, "values_are": "means over the cells", "cells_without_a_result": 0, "barrier_standard_error_eV": 0.16, "barrier_standard_error_is": "from the 0.27 eV by which such a contact's cells usually scatter", "chemical_potentials_against_the_elements_eV": {"Si": -0.36, "C": -0.36, "Ti": -0.45, "Zn": -0.15}, "cells": [{"contact_face": "(111)", "contact_strains_percent": [-2.9, -2.9], "area_angstrom2": 24.6, "formula": "C27Si28Ti6Zn17", "electron_barrier_eV": 1.38, "hole_barrier_eV": 1.76, "interface_energy_J_per_m2": 1.28, "rough_electron_barrier_at_the_opposite_face_eV": 1.37, "k_mesh": [6, 6, 1], "largest_force_eV_per_angstrom": 0.111, "relaxation_settled": true, "thickest_mixed_layer_angstrom": 0.2, "contact_atoms": 23, "contact_atoms_over_3.6_angstrom_from_the_semiconductors": 13, "structure_from_the_learned_potential": {"lattice_angstrom": [[0.0, 5.327, 0.0], [-4.614, -2.664, 0.0], [0.194, 1.521, 36.237]], "species": ["Zn", "Zn", "Zn", "Ti", "Zn", "Zn", "Si", "Ti", "C", "C", "C", "Si", "Si", "Si", "C", "C", "C", "Si", "Si", "Si", "C", "C", "C", "Si", "Si", "Si", "C", "C", "C", "Si", "Si", "Si", "C", "C", "C", "Si", "Si", "Si", "C", "C", "C", "Si", "Si", "Si", "C", "C", "C", "Si", "Si", "Si", "C", "C", "C", "Si", "Si", "Si", "C", "C", "C", "Si", "Si", "Si", "Ti", "Zn", "Zn", "Zn", "Zn", "Zn", "Zn", "Ti", "Zn", "Zn", "Ti", "Zn", "Zn", "Zn", "Ti", "Zn"], "cartesian_positions_angstrom": [[-3.995, -0.241, -14.598], [-1.717, 3.789, -14.556], [-4.029, 2.455, -14.548], [-1.712, 1.141, -14.473], [-3.292, 0.916, -12.374], [-0.862, -0.249, -12.372], [-1.023, 2.456, -12.315], [-3.271, -1.624, -12.141], [-1.57, 2.67, -10.409], [-4.597, -2.642, -10.398], [-3.084, -0.029, -10.387], [-3.093, 1.748, -9.773], [-1.525, -0.866, -9.774], [-0.02, 1.785, -9.751], [-3.076, 1.77, -7.882], [-1.534, 4.437, -7.882], [-0.007, 1.777, -7.866], [-3.075, 3.548, -7.249], [-1.54, 0.884, -7.239], [-4.614, 0.888, -7.238], [-1.539, 0.886, -5.349], [-3.075, -1.777, -5.354], [-4.613, 0.888, -5.349], [-4.613, -0.889, -4.725], [-1.539, 4.438, -4.723], [-3.076, 1.776, -4.723], [-4.614, -0.888, -2.836], [-1.538, 4.44, -2.836], [-3.076, 1.776, -2.836], [-3.076, 0.0, -2.205], [0.0, 0.0, -2.205], [-1.538, 2.664, -2.205], [-3.076, 0.0, -0.312], [0.0, 0.0, -0.312], [-1.538, 2.664, -0.312], [-4.614, -0.888, 0.312], [-1.538, 4.44, 0.312], [-3.076, 1.776, 0.312], [-4.614, -0.888, 2.199], [-1.538, 4.44, 2.199], [-3.076, 1.776, 2.199], [-1.538, 0.888, 2.83], [-3.076, -1.776, 2.83], [-4.614, 0.888, 2.83], [-1.54, 0.891, 4.729], [-3.074, -1.773, 4.729], [-4.614, 0.888, 4.729], [-4.614, -0.891, 5.349], [-1.533, 4.443, 5.35], [-3.08, 1.78, 5.349], [-4.613, -0.896, 7.242], [-3.082, 1.782, 7.242], [-1.528, 4.444, 7.244], [-3.075, 0.002, 7.854], [-1.537, 2.665, 7.859], [-4.612, 2.665, 7.896], [-3.077, 0.002, 9.724], [-1.539, 2.667, 9.739], [-4.615, 2.665, 9.845], [-4.607, -0.853, 10.397], [-1.572, -0.896, 10.398], [-3.05, 1.755, 10.399], [-4.604, 2.658, 12.484], [-4.617, -0.059, 12.729], [-2.337, 1.362, 12.728], [-2.245, 4.003, 12.73], [-3.832, -1.352, 14.904], [-1.516, -0.006, 14.906], [-3.844, 1.324, 14.904], [-1.527, 2.652, 14.961], [-0.755, 1.313, 17.186], [-0.754, 3.982, 17.19], [-3.061, -0.011, 17.175], [-3.068, 2.654, 17.188], [-2.307, 3.978, 19.45], [-2.287, 1.33, 19.434], [-4.608, 2.638, 19.449], [-4.608, -0.024, 19.44]]}, "structure_relaxed_in_r2scan": {"lattice_angstrom": [[0.0, 5.327, 0.0], [-4.614, -2.664, 0.0], [0.177, 1.547, 36.262]], "species": ["Zn", "Zn", "Zn", "Ti", "Zn", "Zn", "Si", "Ti", "C", "C", "C", "Si", "Si", "Si", "C", "C", "C", "Si", "Si", "Si", "C", "C", "C", "Si", "Si", "Si", "C", "C", "C", "Si", "Si", "Si", "C", "C", "C", "Si", "Si", "Si", "C", "C", "C", "Si", "Si", "Si", "C", "C", "C", "Si", "Si", "Si", "C", "C", "C", "Si", "Si", "Si", "C", "C", "C", "Si", "Si", "Si", "Ti", "Zn", "Zn", "Zn", "Zn", "Zn", "Zn", "Ti", "Zn", "Zn", "Ti", "Zn", "Zn", "Zn", "Ti", "Zn"], "cartesian_positions_angstrom": [[-3.967, -0.252, -14.601], [-1.714, 3.782, -14.564], [-4.012, 2.454, -14.557], [-1.697, 1.139, -14.519], [-3.258, 0.905, -12.389], [-0.844, -0.263, -12.388], [-1.031, 2.432, -12.332], [-3.251, -1.632, -12.142], [-1.57, 2.674, -10.408], [-4.61, -2.631, -10.387], [-3.096, -0.019, -10.377], [-3.101, 1.754, -9.774], [-1.531, -0.857, -9.774], [-0.026, 1.791, -9.748], [-3.08, 1.774, -7.877], [-1.537, 4.439, -7.876], [-0.012, 1.782, -7.859], [-3.079, 3.552, -7.251], [-1.545, 0.887, -7.241], [-4.618, 0.892, -7.239], [-1.542, 0.888, -5.346], [-3.078, -1.776, -5.352], [-4.616, 0.89, -5.344], [-4.615, -0.888, -4.726], [-1.541, 4.44, -4.725], [-3.078, 1.777, -4.724], [-4.614, -0.888, -2.836], [-1.538, 4.44, -2.836], [-3.076, 1.776, -2.836], [-3.076, 0.0, -2.205], [0.0, 0.0, -2.205], [-1.538, 2.664, -2.205], [-3.076, 0.0, -0.312], [0.0, 0.0, -0.312], [-1.538, 2.664, -0.312], [-4.614, -0.888, 0.312], [-1.538, 4.44, 0.312], [-3.076, 1.776, 0.312], [-4.614, -0.888, 2.199], [-1.538, 4.44, 2.199], [-3.076, 1.776, 2.199], [-1.538, 0.888, 2.83], [-3.076, -1.776, 2.83], [-4.614, 0.888, 2.83], [-1.539, 0.887, 4.723], [-3.073, -1.776, 4.723], [-4.612, 0.884, 4.723], [-4.613, -0.895, 5.35], [-1.532, 4.44, 5.35], [-3.079, 1.778, 5.349], [-4.613, -0.899, 7.238], [-3.081, 1.778, 7.238], [-1.528, 4.441, 7.238], [-3.074, -0.003, 7.856], [-1.536, 2.661, 7.861], [-4.611, 2.661, 7.9], [-3.073, -0.004, 9.72], [-1.536, 2.66, 9.734], [-4.61, 2.66, 9.853], [-4.606, -0.845, 10.41], [-1.577, -0.91, 10.409], [-3.036, 1.744, 10.41], [-4.613, 2.658, 12.421], [-4.627, -0.058, 12.746], [-2.352, 1.361, 12.749], [-2.247, 4.006, 12.748], [-3.843, -1.348, 14.884], [-1.528, -0.008, 14.884], [-3.844, 1.331, 14.886], [-1.534, 2.653, 14.989], [-0.754, 1.312, 17.197], [-0.744, 4.005, 17.185], [-3.065, 0.001, 17.149], [-3.077, 2.664, 17.2], [-2.301, 3.984, 19.432], [-2.281, 1.321, 19.44], [-4.597, 2.637, 19.489], [-4.601, -0.02, 19.435]]}}, {"contact_face": "(100)", "contact_strains_percent": [0.9, -2.9], "area_angstrom2": 73.7, "formula": "C82Si90Ti20Zn50", "electron_barrier_eV": 1.05, "hole_barrier_eV": 2.09, "interface_energy_J_per_m2": 1.42, "rough_electron_barrier_at_the_opposite_face_eV": 1.32, "k_mesh": [6, 2, 1], "largest_force_eV_per_angstrom": 0.103, "relaxation_settled": true, "thickest_mixed_layer_angstrom": 0.0, "contact_atoms": 70, "contact_atoms_over_3.6_angstrom_from_the_semiconductors": 48, "structure_from_the_learned_potential": {"lattice_angstrom": [[0.0, 5.327, 0.0], [-13.841, -2.664, 0.0], [1.204, 1.483, 38.446]], "species": ["Zn", "Zn", "Zn", "Zn", "Zn", "Zn", "Zn", "Zn", "Zn", "Zn", "Zn", "Zn", "Zn", "Zn", "Ti", "Ti", "Zn", "Ti", "Ti", "Ti", "Si", "Si", "Si", "Si", "Si", "Si", "Si", "Si", "Si", "C", "C", "C", "C", "C", "C", "C", "C", "C", "Si", "Si", "Si", "Si", "Si", "Si", "Si", "Si", "Si", "C", "C", "C", "C", "C", "C", "C", "C", "C", "Si", "Si", "Si", "Si", "Si", "Si", "Si", "Si", "Si", "C", "C", "C", "C", "C", "C", "C", "C", "C", "Si", "Si", "Si", "Si", "Si", "Si", "Si", "Si", "Si", "C", "C", "C", "C", "C", "C", "C", "C", "C", "Si", "Si", "Si", "Si", "Si", "Si", "Si", "Si", "Si", "C", "C", "C", "C", "C", "C", "C", "C", "C", "Si", "Si", "Si", "Si", "Si", "Si", "Si", "Si", "Si", "C", "C", "C", "C", "C", "C", "C", "C", "C", "Si", "Si", "Si", "Si", "Si", "Si", "Si", "Si", "Si", "C", "C", "C", "C", "C", "C", "C", "C", "C", "Si", "Si", "Si", "Si", "Si", "Si", "Si", "Si", "Si", "C", "C", "C", "C", "C", "C", "C", "C", "C", "Si", "Si", "Si", "Si", "Si", "Si", "Si", "Si", "Si", "C", "C", "C", "C", "C", "C", "C", "C", "C", "Si", "Si", "Si", "Si", "Si", "Si", "Si", "Si", "Si", "C", "Ti", "Ti", "Ti", "Ti", "Ti", "Zn", "Zn", "Zn", "Zn", "Zn", "Zn", "Zn", "Zn", "Zn", "Zn", "Zn", "Zn", "Zn", "Zn", "Zn", "Ti", "Ti", "Ti", "Ti", "Ti", "Zn", "Zn", "Zn", "Zn", "Zn", "Zn", "Zn", "Zn", "Zn", "Zn", "Zn", "Zn", "Zn", "Zn", "Zn", "Ti", "Ti", "Ti", "Ti", "Ti", "Zn", "Zn", "Zn", "Zn", "Zn"], "cartesian_positions_angstrom": [[-12.287, 0.006, -16.167], [-9.554, 0.114, -16.149], [-1.177, 2.553, -16.15], [-9.575, 2.69, -16.13], [-1.16, -0.021, -16.13], [-4.026, 2.633, -16.112], [-6.712, 0.037, -16.107], [-12.285, 2.662, -16.11], [-6.716, 2.618, -16.082], [-4.019, 0.049, -16.085], [-2.597, 3.967, -14.545], [-8.139, -1.3, -14.54], [-13.546, -1.516, -14.177], [-11.033, 1.515, -14.151], [-10.858, -1.128, -14.152], [-13.725, 1.125, -14.138], [-5.366, 1.339, -14.074], [-5.371, 4.002, -14.046], [-2.524, 1.321, -14.011], [-8.213, 1.345, -14.008], [-12.298, -0.027, -12.386], [-0.69, -0.087, -12.292], [-10.076, 2.792, -12.283], [-4.092, 2.758, -12.266], [-6.66, -0.077, -12.263], [-9.233, -0.177, -12.243], [-1.523, 2.853, -12.242], [-3.239, -0.229, -12.199], [-7.527, 2.903, -12.192], [-12.302, -0.019, -10.47], [-10.69, 2.658, -10.459], [-0.081, 0.008, -10.459], [-4.561, 2.65, -10.402], [-6.212, 0.013, -10.393], [-1.529, 2.671, -10.355], [-9.241, -0.004, -10.354], [-3.134, -0.011, -10.322], [-7.636, 2.683, -10.319], [-12.306, 1.785, -9.907], [-13.845, -0.893, -9.799], [-10.771, -0.898, -9.785], [-6.114, 1.774, -9.769], [-4.663, 4.428, -9.759], [-9.193, 1.771, -9.748], [-3.064, 1.765, -9.733], [-1.575, 4.437, -9.718], [-7.706, -0.88, -9.697], [-12.303, 1.779, -7.967], [-13.835, -0.892, -7.904], [-10.774, -0.896, -7.897], [-6.135, 1.773, -7.872], [-4.635, 4.432, -7.869], [-9.219, 1.776, -7.869], [-3.069, 1.773, -7.856], [-1.543, 4.441, -7.852], [-7.695, -0.884, -7.832], [-10.773, 0.888, -7.274], [-13.83, 0.887, -7.27], [-12.305, -1.786, -7.27], [-4.61, 0.882, -7.231], [-3.085, 3.55, -7.23], [-9.236, -1.776, -7.232], [-1.529, 0.891, -7.233], [-7.681, 0.894, -7.226], [-6.156, 3.544, -7.222], [-1.533, 0.891, -5.345], [-12.304, -1.783, -5.368], [-13.834, 0.887, -5.367], [-9.233, -1.775, -5.345], [-10.771, 0.888, -5.37], [-6.153, 3.549, -5.337], [-7.689, 0.892, -5.34], [-3.077, 3.552, -5.343], [-4.612, 0.885, -5.342], [-13.835, -0.888, -4.728], [-10.772, -0.888, -4.73], [-12.303, 1.775, -4.729], [-7.692, -0.888, -4.721], [-9.233, 1.775, -4.726], [-4.614, 4.438, -4.718], [-6.15, 1.774, -4.717], [-1.533, 4.439, -4.728], [-3.074, 1.775, -4.721], [-13.841, -0.888, -2.836], [-10.765, -0.888, -2.836], [-12.303, 1.776, -2.836], [-7.69, -0.888, -2.836], [-9.227, 1.776, -2.836], [-4.614, 4.44, -2.836], [-6.152, 1.776, -2.836], [-1.538, 4.44, -2.836], [-3.076, 1.776, -2.836], [-12.303, 0.0, -2.205], [-9.227, 0.0, -2.205], [-10.765, 2.664, -2.205], [-6.152, 0.0, -2.205], [-7.69, 2.664, -2.205], [-3.076, 0.0, -2.205], [-4.614, 2.664, -2.205], [0.0, 0.0, -2.205], [-1.538, 2.664, -2.205], [-12.303, 0.0, -0.312], [-9.227, 0.0, -0.312], [-10.765, 2.664, -0.312], [-6.152, 0.0, -0.312], [-7.69, 2.664, -0.312], [-3.076, 0.0, -0.312], [-4.614, 2.664, -0.312], [0.0, 0.0, -0.312], [-1.538, 2.664, -0.312], [-13.841, -0.888, 0.312], [-10.765, -0.888, 0.312], [-12.303, 1.776, 0.312], [-7.69, -0.888, 0.312], [-9.227, 1.776, 0.312], [-4.614, 4.44, 0.312], [-6.152, 1.776, 0.312], [-1.538, 4.44, 0.312], [-3.076, 1.776, 0.312], [-13.841, -0.888, 2.199], [-10.765, -0.888, 2.199], [-12.303, 1.776, 2.199], [-7.69, -0.888, 2.199], [-9.227, 1.776, 2.199], [-4.614, 4.44, 2.199], [-6.152, 1.776, 2.199], [-1.538, 4.44, 2.199], [-3.076, 1.776, 2.199], [-1.538, 0.888, 2.83], [-12.303, -1.776, 2.83], [-13.841, 0.888, 2.83], [-9.227, -1.776, 2.83], [-10.765, 0.888, 2.83], [-6.152, 3.552, 2.83], [-7.69, 0.888, 2.83], [-3.076, 3.552, 2.83], [-4.614, 0.888, 2.83], [-1.537, 0.882, 4.735], [-12.306, -1.768, 4.729], [-13.846, 0.889, 4.735], [-9.228, -1.781, 4.727], [-10.763, 0.893, 4.728], [-6.152, 3.558, 4.725], [-7.688, 0.884, 4.724], [-3.071, 3.55, 4.734], [-4.607, 0.895, 4.726], [-13.85, -0.887, 5.355], [-10.761, -0.883, 5.338], [-12.307, 1.783, 5.338], [-7.696, -0.892, 5.348], [-9.218, 1.769, 5.35], [-4.607, 4.446, 5.337], [-6.153, 1.78, 5.332], [-1.54, 4.437, 5.372], [-3.066, 1.774, 5.357], [-6.153, 1.782, 7.213], [-12.308, 1.787, 7.222], [-4.608, 4.449, 7.221], [-10.757, -0.882, 7.23], [-0.015, 1.782, 7.258], [-3.06, 1.775, 7.261], [-7.705, -0.897, 7.25], [-9.207, 1.765, 7.257], [-1.544, 4.443, 7.299], [-12.306, 0.006, 7.825], [-4.612, 2.667, 7.821], [-6.156, 0.002, 7.817], [-10.756, 2.66, 7.827], [-7.668, 2.66, 7.888], [-13.834, -2.653, 7.892], [-9.233, -0.005, 7.899], [-3.095, 0.008, 7.91], [-1.541, 2.671, 7.927], [-4.615, 2.658, 9.674], [-12.309, 0.001, 9.688], [-6.18, -0.008, 9.67], [-10.741, 2.647, 9.691], [-13.828, -2.645, 9.818], [-7.655, 2.653, 9.83], [-3.118, 0.013, 9.859], [-9.264, -0.022, 9.864], [-1.55, 2.684, 9.887], [-12.255, 1.741, 10.336], [-4.707, 4.384, 10.356], [-10.856, -0.952, 10.357], [-6.077, 1.718, 10.373], [-9.224, 1.802, 10.402], [-7.666, -0.869, 10.404], [-13.807, -0.854, 10.428], [-3.136, 1.815, 10.442], [-1.547, 4.5, 10.487], [-11.077, -1.091, 12.234], [-9.376, 0.042, 12.403], [-7.174, 2.792, 12.426], [-12.729, -2.299, 12.517], [-3.944, 0.201, 12.481], [-1.451, 2.706, 12.478], [-12.498, 0.432, 12.56], [-4.236, 2.883, 12.583], [-6.716, 0.154, 12.622], [-9.802, 2.646, 12.712], [-1.44, 0.044, 12.862], [-5.522, 1.526, 14.472], [-5.545, 4.159, 14.467], [-11.066, -1.113, 14.513], [-0.02, 4.103, 14.546], [-8.29, -1.224, 14.528], [-2.818, 4.076, 14.545], [-8.27, 1.44, 14.535], [-11.096, 1.522, 14.55], [-2.792, 1.467, 14.562], [-0.055, 1.51, 14.579], [-6.915, 2.811, 16.471], [-4.181, 0.14, 16.467], [-12.469, 2.846, 16.447], [-9.687, 0.147, 16.461], [-1.42, 2.804, 16.512], [-6.921, 0.146, 16.451], [-4.177, 2.806, 16.46], [-12.477, 0.182, 16.451], [-9.681, 2.81, 16.46], [-1.41, 0.14, 16.495], [-8.304, -1.165, 18.42], [-5.548, 1.484, 18.435], [-0.009, 1.478, 18.428], [-11.082, 1.496, 18.406], [-2.791, 4.147, 18.443], [-5.544, 4.152, 18.433], [-2.798, 1.469, 18.442], [-11.08, -1.172, 18.405], [-8.303, 1.492, 18.424], [-0.016, 4.148, 18.427], [-6.927, 2.845, 20.38], [-4.171, 0.149, 20.41], [-12.469, 2.801, 20.373], [-9.698, 0.173, 20.37], [-1.401, 2.784, 20.375], [-6.93, 0.177, 20.422], [-4.166, 2.813, 20.407], [-12.462, 0.133, 20.36], [-9.705, 2.84, 20.362], [-1.402, 0.125, 20.427]]}, "structure_relaxed_in_r2scan": {"lattice_angstrom": [[0.0, 5.327, 0.0], [-13.841, -2.664, 0.0], [1.195, 1.474, 38.496]], "species": ["Zn", "Zn", "Zn", "Zn", "Zn", "Zn", "Zn", "Zn", "Zn", "Zn", "Zn", "Zn", "Zn", "Zn", "Ti", "Ti", "Zn", "Ti", "Ti", "Ti", "Si", "Si", "Si", "Si", "Si", "Si", "Si", "Si", "Si", "C", "C", "C", "C", "C", "C", "C", "C", "C", "Si", "Si", "Si", "Si", "Si", "Si", "Si", "Si", "Si", "C", "C", "C", "C", "C", "C", "C", "C", "C", "Si", "Si", "Si", "Si", "Si", "Si", "Si", "Si", "Si", "C", "C", "C", "C", "C", "C", "C", "C", "C", "Si", "Si", "Si", "Si", "Si", "Si", "Si", "Si", "Si", "C", "C", "C", "C", "C", "C", "C", "C", "C", "Si", "Si", "Si", "Si", "Si", "Si", "Si", "Si", "Si", "C", "C", "C", "C", "C", "C", "C", "C", "C", "Si", "Si", "Si", "Si", "Si", "Si", "Si", "Si", "Si", "C", "C", "C", "C", "C", "C", "C", "C", "C", "Si", "Si", "Si", "Si", "Si", "Si", "Si", "Si", "Si", "C", "C", "C", "C", "C", "C", "C", "C", "C", "Si", "Si", "Si", "Si", "Si", "Si", "Si", "Si", "Si", "C", "C", "C", "C", "C", "C", "C", "C", "C", "Si", "Si", "Si", "Si", "Si", "Si", "Si", "Si", "Si", "C", "C", "C", "C", "C", "C", "C", "C", "C", "Si", "Si", "Si", "Si", "Si", "Si", "Si", "Si", "Si", "C", "Ti", "Ti", "Ti", "Ti", "Ti", "Zn", "Zn", "Zn", "Zn", "Zn", "Zn", "Zn", "Zn", "Zn", "Zn", "Zn", "Zn", "Zn", "Zn", "Zn", "Ti", "Ti", "Ti", "Ti", "Ti", "Zn", "Zn", "Zn", "Zn", "Zn", "Zn", "Zn", "Zn", "Zn", "Zn", "Zn", "Zn", "Zn", "Zn", "Zn", "Ti", "Ti", "Ti", "Ti", "Ti", "Zn", "Zn", "Zn", "Zn", "Zn"], "cartesian_positions_angstrom": [[-12.286, 0.008, -16.145], [-9.555, 0.136, -16.169], [-1.185, 2.545, -16.167], [-9.575, 2.71, -16.131], [-1.167, -0.025, -16.13], [-4.01, 2.634, -16.121], [-6.724, 0.053, -16.115], [-12.286, 2.672, -16.112], [-6.713, 2.624, -16.087], [-4.019, 0.063, -16.098], [-2.607, 3.974, -14.531], [-8.13, -1.286, -14.53], [-13.52, -1.544, -14.146], [-11.064, 1.55, -14.128], [-10.823, -1.08, -14.145], [-13.754, 1.089, -14.139], [-5.369, 1.351, -14.08], [-5.363, 4.017, -14.058], [-2.524, 1.322, -14.014], [-8.222, 1.368, -14.012], [-12.298, -0.024, -12.4], [-0.668, -0.132, -12.283], [-10.101, 2.832, -12.276], [-4.106, 2.776, -12.26], [-6.651, -0.094, -12.255], [-9.162, -0.174, -12.231], [-1.583, 2.867, -12.231], [-3.182, -0.229, -12.188], [-7.572, 2.921, -12.183], [-12.305, -0.022, -10.477], [-10.692, 2.66, -10.458], [-0.083, 0.006, -10.455], [-4.568, 2.651, -10.396], [-6.206, 0.01, -10.385], [-1.537, 2.67, -10.344], [-9.236, 0.001, -10.342], [-3.135, -0.006, -10.311], [-7.638, 2.682, -10.31], [-12.308, 1.779, -9.912], [-13.848, -0.89, -9.805], [-10.771, -0.891, -9.791], [-6.118, 1.773, -9.768], [-4.661, 4.429, -9.755], [-9.193, 1.772, -9.744], [-3.069, 1.768, -9.727], [-1.576, 4.436, -9.711], [-7.701, -0.879, -9.691], [-12.303, 1.78, -7.964], [-13.834, -0.893, -7.903], [-10.774, -0.895, -7.896], [-6.135, 1.773, -7.867], [-4.634, 4.432, -7.862], [-9.219, 1.777, -7.864], [-3.07, 1.773, -7.848], [-1.544, 4.441, -7.846], [-7.694, -0.885, -7.827], [-10.774, 0.888, -7.277], [-13.83, 0.886, -7.272], [-12.305, -1.785, -7.274], [-4.612, 0.882, -7.229], [-3.086, 3.549, -7.229], [-9.237, -1.775, -7.235], [-1.529, 0.892, -7.236], [-7.681, 0.894, -7.227], [-6.155, 3.544, -7.221], [-1.532, 0.89, -5.345], [-12.304, -1.784, -5.368], [-13.833, 0.886, -5.366], [-9.234, -1.775, -5.344], [-10.771, 0.887, -5.369], [-6.153, 3.548, -5.334], [-7.688, 0.892, -5.338], [-3.078, 3.553, -5.34], [-4.612, 0.885, -5.338], [-13.835, -0.889, -4.73], [-10.771, -0.888, -4.732], [-12.302, 1.774, -4.732], [-7.692, -0.888, -4.722], [-9.233, 1.776, -4.727], [-4.614, 4.438, -4.718], [-6.15, 1.775, -4.717], [-1.532, 4.439, -4.729], [-3.074, 1.775, -4.722], [-13.841, -0.888, -2.836], [-10.765, -0.888, -2.836], [-12.303, 1.776, -2.836], [-7.69, -0.888, -2.836], [-9.227, 1.776, -2.836], [-4.614, 4.44, -2.836], [-6.152, 1.776, -2.836], [-1.538, 4.44, -2.836], [-3.076, 1.776, -2.836], [-12.303, 0.0, -2.205], [-9.227, 0.0, -2.205], [-10.765, 2.664, -2.205], [-6.152, 0.0, -2.205], [-7.69, 2.664, -2.205], [-3.076, 0.0, -2.205], [-4.614, 2.664, -2.205], [0.0, 0.0, -2.205], [-1.538, 2.664, -2.205], [-12.303, 0.0, -0.312], [-9.227, 0.0, -0.312], [-10.765, 2.664, -0.312], [-6.152, 0.0, -0.312], [-7.69, 2.664, -0.312], [-3.076, 0.0, -0.312], [-4.614, 2.664, -0.312], [0.0, 0.0, -0.312], [-1.538, 2.664, -0.312], [-13.841, -0.888, 0.312], [-10.765, -0.888, 0.312], [-12.303, 1.776, 0.312], [-7.69, -0.888, 0.312], [-9.227, 1.776, 0.312], [-4.614, 4.44, 0.312], [-6.152, 1.776, 0.312], [-1.538, 4.44, 0.312], [-3.076, 1.776, 0.312], [-13.841, -0.888, 2.199], [-10.765, -0.888, 2.199], [-12.303, 1.776, 2.199], [-7.69, -0.888, 2.199], [-9.227, 1.776, 2.199], [-4.614, 4.44, 2.199], [-6.152, 1.776, 2.199], [-1.538, 4.44, 2.199], [-3.076, 1.776, 2.199], [-1.538, 0.888, 2.83], [-12.303, -1.776, 2.83], [-13.841, 0.888, 2.83], [-9.227, -1.776, 2.83], [-10.765, 0.888, 2.83], [-6.152, 3.552, 2.83], [-7.69, 0.888, 2.83], [-3.076, 3.552, 2.83], [-4.614, 0.888, 2.83], [-1.534, 0.882, 4.726], [-12.303, -1.769, 4.727], [-13.843, 0.89, 4.728], [-9.226, -1.783, 4.726], [-10.761, 0.891, 4.726], [-6.152, 3.555, 4.724], [-7.688, 0.882, 4.723], [-3.07, 3.551, 4.726], [-4.608, 0.894, 4.723], [-13.847, -0.885, 5.35], [-10.758, -0.884, 5.343], [-12.303, 1.781, 5.339], [-7.696, -0.894, 5.351], [-9.216, 1.769, 5.354], [-4.607, 4.444, 5.335], [-6.154, 1.778, 5.335], [-1.539, 4.438, 5.362], [-3.063, 1.774, 5.348], [-6.15, 1.777, 7.215], [-12.3, 1.783, 7.218], [-4.606, 4.446, 7.212], [-10.754, -0.885, 7.23], [-0.01, 1.784, 7.244], [-3.056, 1.775, 7.242], [-7.7, -0.897, 7.252], [-9.204, 1.765, 7.258], [-1.54, 4.442, 7.277], [-12.302, 0.004, 7.831], [-4.605, 2.663, 7.815], [-6.15, -0.004, 7.826], [-10.752, 2.658, 7.838], [-7.664, 2.66, 7.895], [-13.829, -2.654, 7.872], [-9.23, -0.004, 7.904], [-3.09, 0.008, 7.89], [-1.536, 2.67, 7.915], [-4.604, 2.639, 9.664], [-12.307, -0.006, 9.69], [-6.156, -0.027, 9.686], [-10.746, 2.647, 9.702], [-13.827, -2.655, 9.771], [-7.645, 2.655, 9.833], [-3.106, 0.006, 9.814], [-9.257, -0.014, 9.87], [-1.539, 2.682, 9.874], [-12.272, 1.738, 10.373], [-4.673, 4.356, 10.366], [-10.857, -0.951, 10.369], [-6.061, 1.7, 10.394], [-9.22, 1.819, 10.426], [-7.661, -0.859, 10.429], [-13.803, -0.877, 10.424], [-3.119, 1.803, 10.434], [-1.539, 4.506, 10.467], [-11.086, -1.084, 12.236], [-9.394, 0.079, 12.411], [-7.168, 2.753, 12.443], [-12.705, -2.304, 12.58], [-4.02, 0.248, 12.501], [-1.445, 2.698, 12.444], [-12.49, 0.429, 12.621], [-4.239, 2.931, 12.636], [-6.79, 0.123, 12.711], [-9.81, 2.681, 12.74], [-1.453, 0.04, 12.826], [-5.539, 1.527, 14.513], [-5.568, 4.158, 14.52], [-11.056, -1.115, 14.567], [-0.047, 4.095, 14.562], [-8.299, -1.207, 14.558], [-2.807, 4.085, 14.555], [-8.304, 1.464, 14.569], [-11.083, 1.505, 14.573], [-2.802, 1.465, 14.576], [-0.092, 1.498, 14.603], [-6.92, 2.83, 16.529], [-4.186, 0.138, 16.489], [-12.47, 2.841, 16.464], [-9.709, 0.145, 16.525], [-1.437, 2.787, 16.57], [-6.932, 0.162, 16.479], [-4.184, 2.806, 16.491], [-12.493, 0.173, 16.472], [-9.69, 2.81, 16.483], [-1.421, 0.129, 16.514], [-8.318, -1.162, 18.466], [-5.552, 1.48, 18.473], [-0.007, 1.462, 18.468], [-11.105, 1.494, 18.454], [-2.811, 4.146, 18.486], [-5.548, 4.164, 18.468], [-2.815, 1.454, 18.478], [-11.099, -1.18, 18.452], [-8.319, 1.498, 18.466], [-0.017, 4.15, 18.462], [-6.925, 2.856, 20.413], [-4.185, 0.15, 20.472], [-12.474, 2.796, 20.431], [-9.715, 0.176, 20.41], [-1.411, 2.776, 20.393], [-6.942, 0.185, 20.463], [-4.171, 2.814, 20.444], [-12.465, 0.126, 20.419], [-9.72, 2.845, 20.419], [-1.408, 0.118, 20.46]]}}, {"contact_face": "(100)", "contact_strains_percent": [-2.9, -6.5], "area_angstrom2": 41.0, "formula": "C45Si46Ti12Zn28", "electron_barrier_eV": 1.09, "hole_barrier_eV": 2.04, "interface_energy_J_per_m2": 1.47, "rough_electron_barrier_at_the_opposite_face_eV": 1.03, "k_mesh": [6, 4, 1], "largest_force_eV_per_angstrom": 0.086, "relaxation_settled": true, "thickest_mixed_layer_angstrom": 0.4, "contact_atoms": 40, "contact_atoms_over_3.6_angstrom_from_the_semiconductors": 27, "structure_from_the_learned_potential": {"lattice_angstrom": [[0.0, 5.327, 0.0], [-7.689, -2.664, 0.0], [-0.677, 1.867, 37.042]], "species": ["Zn", "Zn", "Zn", "Zn", "Zn", "Zn", "Zn", "Zn", "Ti", "Ti", "Ti", "C", "C", "C", "C", "C", "Si", "Si", "Si", "Si", "Si", "C", "C", "C", "C", "C", "Si", "Si", "Si", "Si", "Si", "C", "C", "C", "C", "C", "Si", "Si", "Si", "Si", "Si", "C", "C", "C", "C", "C", "Si", "Si", "Si", "Si", "Si", "C", "C", "C", "C", "C", "Si", "Si", "Si", "Si", "Si", "C", "C", "C", "C", "C", "Si", "Si", "Si", "Si", "Si", "C", "C", "C", "C", "C", "Si", "Si", "Si", "Si", "Si", "C", "C", "C", "C", "C", "Si", "Si", "Si", "Si", "Si", "C", "C", "C", "C", "C", "Si", "Si", "Si", "Si", "Si", "Ti", "Ti", "Si", "Ti", "Zn", "Zn", "Zn", "Zn", "Zn", "Zn", "Zn", "Zn", "Ti", "Ti", "Ti", "Zn", "Zn", "Zn", "Zn", "Zn", "Zn", "Zn", "Zn", "Zn", "Ti", "Ti", "Ti", "Zn", "Zn", "Zn"], "cartesian_positions_angstrom": [[-2.697, 2.111, -14.176], [-5.235, -0.535, -14.175], [-5.291, 2.096, -14.18], [-0.037, 2.172, -14.169], [-0.066, 4.826, -14.16], [-2.64, -0.507, -14.126], [-3.708, 3.428, -12.345], [-1.465, 0.962, -12.279], [-6.353, -1.82, -12.02], [-4.494, 0.801, -11.933], [-0.071, 3.472, -11.805], [-6.157, -0.027, -10.477], [-4.631, 2.638, -10.432], [-7.682, 2.625, -10.408], [-3.115, 0.053, -10.388], [-1.502, 2.697, -10.373], [-4.611, -0.914, -9.771], [-3.041, 1.819, -9.763], [-1.595, 4.479, -9.765], [-6.145, 1.746, -9.747], [-0.016, 1.734, -9.738], [-4.622, -0.894, -7.885], [-1.544, 4.448, -7.876], [-3.077, 1.787, -7.873], [-6.149, 1.761, -7.873], [-7.681, -0.898, -7.867], [-4.606, 0.883, -7.242], [-0.007, 3.549, -7.242], [-3.077, 3.555, -7.235], [-1.542, 0.891, -7.233], [-6.148, -1.784, -7.234], [-1.538, 0.89, -5.348], [-6.15, -1.78, -5.35], [-7.691, 0.887, -5.355], [-3.076, 3.554, -5.349], [-4.612, 0.885, -5.354], [-7.689, -0.889, -4.721], [-4.614, -0.889, -4.719], [-6.151, 1.772, -4.722], [-1.538, 4.44, -4.72], [-3.077, 1.777, -4.72], [-7.69, -0.888, -2.836], [-4.614, -0.888, -2.836], [-6.152, 1.776, -2.836], [-1.538, 4.44, -2.836], [-3.076, 1.776, -2.836], [-6.152, 0.0, -2.205], [-3.076, 0.0, -2.205], [-4.614, 2.664, -2.205], [0.0, 0.0, -2.205], [-1.538, 2.664, -2.205], [-6.152, 0.0, -0.312], [-3.076, 0.0, -0.312], [-4.614, 2.664, -0.312], [0.0, 0.0, -0.312], [-1.538, 2.664, -0.312], [-7.69, -0.888, 0.312], [-4.614, -0.888, 0.312], [-6.152, 1.776, 0.312], [-1.538, 4.44, 0.312], [-3.076, 1.776, 0.312], [-7.69, -0.888, 2.199], [-4.614, -0.888, 2.199], [-6.152, 1.776, 2.199], [-1.538, 4.44, 2.199], [-3.076, 1.776, 2.199], [-1.538, 0.888, 2.83], [-6.152, -1.776, 2.83], [-7.69, 0.888, 2.83], [-3.076, 3.552, 2.83], [-4.614, 0.888, 2.83], [-1.539, 0.894, 4.726], [-6.149, -1.777, 4.728], [-7.685, 0.89, 4.731], [-3.075, 3.554, 4.729], [-4.618, 0.886, 4.732], [-7.685, -0.89, 5.343], [-4.614, -0.893, 5.352], [-6.149, 1.78, 5.358], [-1.534, 4.447, 5.339], [-3.083, 1.777, 5.344], [-1.531, 4.452, 7.228], [-7.683, -0.889, 7.236], [-3.089, 1.777, 7.238], [-4.615, -0.898, 7.253], [-6.147, 1.784, 7.268], [-1.541, 2.67, 7.82], [-3.077, -0.005, 7.856], [-6.148, 0.003, 7.868], [-7.689, 2.669, 7.882], [-4.61, 2.665, 7.907], [-1.545, 2.671, 9.68], [-3.077, -0.019, 9.743], [-6.144, 0.001, 9.758], [-7.686, 2.669, 9.811], [-4.597, 2.655, 9.866], [-0.028, 1.806, 10.33], [-3.021, 1.744, 10.353], [-1.542, 4.41, 10.367], [-4.618, -0.862, 10.443], [-6.154, 1.748, 10.441], [-7.586, -2.525, 12.331], [-4.584, 2.613, 12.487], [-2.152, 1.513, 12.617], [-7.123, 0.125, 12.644], [-2.089, 4.048, 12.722], [-4.393, -0.102, 12.823], [-5.955, -1.392, 14.607], [-5.883, 1.373, 14.656], [-0.758, 1.366, 14.766], [-0.7, 4.096, 14.805], [-3.358, 1.361, 14.808], [-3.396, 3.972, 14.853], [-4.636, 2.659, 16.816], [-2.064, 0.022, 16.827], [-7.164, 0.012, 16.772], [-4.629, 0.002, 16.729], [-2.046, 2.686, 16.73], [-7.186, 2.68, 16.801], [-5.894, -1.313, 18.804], [-3.333, 1.343, 18.83], [-0.78, 4.002, 18.812], [-3.336, 3.998, 18.83], [-0.775, 1.357, 18.809], [-5.898, 1.331, 18.804], [-4.634, 2.658, 20.832], [-2.048, 0.017, 20.844], [-7.177, 0.018, 20.81], [-4.616, 0.0, 20.89], [-2.052, 2.68, 20.942], [-7.186, 2.684, 20.794]]}, "structure_relaxed_in_r2scan": {"lattice_angstrom": [[0.0, 5.327, 0.0], [-7.689, -2.664, 0.0], [-0.612, 1.874, 37.112]], "species": ["Zn", "Zn", "Zn", "Zn", "Zn", "Zn", "Zn", "Zn", "Ti", "Ti", "Ti", "C", "C", "C", "C", "C", "Si", "Si", "Si", "Si", "Si", "C", "C", "C", "C", "C", "Si", "Si", "Si", "Si", "Si", "C", "C", "C", "C", "C", "Si", "Si", "Si", "Si", "Si", "C", "C", "C", "C", "C", "Si", "Si", "Si", "Si", "Si", "C", "C", "C", "C", "C", "Si", "Si", "Si", "Si", "Si", "C", "C", "C", "C", "C", "Si", "Si", "Si", "Si", "Si", "C", "C", "C", "C", "C", "Si", "Si", "Si", "Si", "Si", "C", "C", "C", "C", "C", "Si", "Si", "Si", "Si", "Si", "C", "C", "C", "C", "C", "Si", "Si", "Si", "Si", "Si", "Ti", "Ti", "Si", "Ti", "Zn", "Zn", "Zn", "Zn", "Zn", "Zn", "Zn", "Zn", "Ti", "Ti", "Ti", "Zn", "Zn", "Zn", "Zn", "Zn", "Zn", "Zn", "Zn", "Zn", "Ti", "Ti", "Ti", "Zn", "Zn", "Zn"], "cartesian_positions_angstrom": [[-2.839, 2.09, -14.179], [-5.34, -0.55, -14.175], [-5.438, 2.059, -14.157], [-0.154, 2.164, -14.163], [-0.212, 4.855, -14.12], [-2.765, -0.497, -14.105], [-3.824, 3.386, -12.353], [-1.586, 1.123, -12.222], [-6.431, -1.822, -12.017], [-4.516, 0.786, -11.966], [0.036, 3.491, -11.81], [-6.135, -0.03, -10.452], [-4.597, 2.641, -10.418], [-7.667, 2.62, -10.388], [-3.076, 0.043, -10.374], [-1.492, 2.677, -10.369], [-4.58, -0.913, -9.784], [-3.026, 1.801, -9.757], [-1.575, 4.455, -9.774], [-6.116, 1.753, -9.756], [-0.002, 1.732, -9.743], [-4.608, -0.894, -7.885], [-1.529, 4.446, -7.876], [-3.062, 1.788, -7.866], [-6.133, 1.761, -7.874], [-7.665, -0.896, -7.866], [-4.594, 0.881, -7.244], [0.006, 3.551, -7.247], [-3.064, 3.556, -7.239], [-1.528, 0.888, -7.238], [-6.134, -1.783, -7.239], [-1.531, 0.889, -5.347], [-6.143, -1.78, -5.348], [-7.684, 0.887, -5.353], [-3.071, 3.555, -5.347], [-4.606, 0.885, -5.35], [-7.683, -0.889, -4.723], [-4.607, -0.889, -4.721], [-6.145, 1.773, -4.724], [-1.533, 4.44, -4.723], [-3.07, 1.777, -4.723], [-7.69, -0.888, -2.836], [-4.614, -0.888, -2.836], [-6.152, 1.776, -2.836], [-1.538, 4.44, -2.836], [-3.076, 1.776, -2.836], [-6.152, 0.0, -2.205], [-3.076, 0.0, -2.205], [-4.614, 2.664, -2.205], [0.0, 0.0, -2.205], [-1.538, 2.664, -2.205], [-6.152, 0.0, -0.312], [-3.076, 0.0, -0.312], [-4.614, 2.664, -0.312], [0.0, 0.0, -0.312], [-1.538, 2.664, -0.312], [-7.69, -0.888, 0.312], [-4.614, -0.888, 0.312], [-6.152, 1.776, 0.312], [-1.538, 4.44, 0.312], [-3.076, 1.776, 0.312], [-7.69, -0.888, 2.199], [-4.614, -0.888, 2.199], [-6.152, 1.776, 2.199], [-1.538, 4.44, 2.199], [-3.076, 1.776, 2.199], [-1.538, 0.888, 2.83], [-6.152, -1.776, 2.83], [-7.69, 0.888, 2.83], [-3.076, 3.552, 2.83], [-4.614, 0.888, 2.83], [-1.529, 0.892, 4.722], [-6.139, -1.776, 4.72], [-7.675, 0.89, 4.727], [-3.062, 3.552, 4.723], [-4.606, 0.885, 4.729], [-7.675, -0.891, 5.34], [-4.599, -0.896, 5.346], [-6.138, 1.783, 5.353], [-1.521, 4.446, 5.341], [-3.07, 1.777, 5.346], [-1.508, 4.45, 7.226], [-7.663, -0.89, 7.225], [-3.065, 1.776, 7.236], [-4.587, -0.9, 7.236], [-6.128, 1.79, 7.253], [-1.514, 2.668, 7.826], [-3.052, -0.005, 7.856], [-6.119, 0.006, 7.84], [-7.667, 2.672, 7.887], [-4.588, 2.663, 7.905], [-1.498, 2.664, 9.685], [-3.039, -0.021, 9.736], [-6.092, 0.005, 9.698], [-7.659, 2.682, 9.819], [-4.563, 2.65, 9.872], [0.053, 1.848, 10.358], [-2.977, 1.738, 10.362], [-1.514, 4.402, 10.376], [-4.588, -0.85, 10.436], [-6.134, 1.719, 10.463], [-7.621, -2.546, 12.281], [-4.644, 2.634, 12.486], [-2.232, 1.504, 12.652], [-7.286, 0.101, 12.799], [-2.157, 4.055, 12.731], [-4.501, -0.082, 12.825], [-6.003, -1.4, 14.647], [-5.934, 1.39, 14.702], [-0.854, 1.343, 14.828], [-0.799, 4.104, 14.848], [-3.428, 1.357, 14.849], [-3.463, 3.985, 14.89], [-4.675, 2.656, 16.884], [-2.137, 0.02, 16.882], [-7.229, 0.005, 16.797], [-4.692, -0.006, 16.824], [-2.104, 2.685, 16.81], [-7.244, 2.673, 16.834], [-5.958, -1.318, 18.86], [-3.384, 1.333, 18.901], [-0.834, 3.998, 18.874], [-3.388, 3.998, 18.899], [-0.826, 1.348, 18.873], [-5.962, 1.331, 18.854], [-4.687, 2.642, 20.883], [-2.1, 0.017, 20.943], [-7.227, 0.014, 20.878], [-4.668, -0.012, 20.927], [-2.104, 2.676, 21.004], [-7.235, 2.681, 20.874]]}}], "notes_on_the_results": {"notes": ["the search could add or remove atoms at the chemical potentials given, as if from a reservoir, and the interface energy includes what that gained; had the two crystals been their only source, with pure elements left over, the same cells would give 1.70 J/m², or less if those elements reacted in turn"]}, "run_times": ["structure search with the learned potential PET-MAD, 3 runs (78 to 242 atoms): 449 to 1,516 s each on 16 vCPUs (AMD EPYC).", "r²SCAN relaxation in our DFT code, 3 runs (78 to 242 atoms): 106 to 715 s each on 16 vCPUs (AMD EPYC, Intel Xeon).", "r²SCAN single point in our DFT code (78 atoms): 318 s on 16 vCPUs (Intel Xeon).", "r²SCAN single point in our DFT code, 2 runs (131 to 242 atoms): 110 to 502 s each on 16 vCPUs (AMD EPYC, Intel Xeon)."]}